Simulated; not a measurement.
{"series": "In through sheets with a six-atom hole (one ring) whose 6 rim atoms each carry one H", "what_changes": "the sheet", "about": "These values are gathered from the members' own records, and the series may have further members that aren't given here. A pair of members is compared in the methods that have both. The methods disagree on it if two put it in opposite orders, each by more than any stated margin, and it's otherwise too close to tell if one is within that margin. Signs are counted likewise. A percentage is null where the mean size is within the margin. Agreement between methods doesn't show that they're right.", "quantities": [{"quantity": "the barrier for one neutral atom to pass through, from where it lands on the upper face (0 where it falls into the opening; a low one can hide a deep trap, as it leaves out the energy to get away), in eV", "methods_and_checks": ["Plane-wave PAW DFT in our DFT code, on a neutral, free-standing sheet. r²SCAN+rVV10 (in TaS₂ and NbS₂, rev-vdW-DF2) relaxed the minima and paths, which the learned potential PET-MAD-S 1.6 proposed, and the other functionals are single points at its structures. The barriers are unchecked, as we found no measured one for a metal's passage through a known opening. Against related measurements, mostly on supported sheets or bulk crystals, r²SCAN+rVV10 missed two of our marks. Taking a top under the free atom's energy plus 0.3 eV as passable, it gave 4 of 5 reported outcomes (3 of them inferred with DFT's help), but not the only one that was blocked, Au at bilayer silica. For K on graphene it gave a binding 46% (0.46 eV) stronger, and a height just over 7% lower, than those on graphite, against marks of 25% and 7%. It met our marks on 6 bond lengths in graphene's holes (1.2% off on average; 4 are EXAFS fits of N-doped carbon powders) and on adatoms' sites and magnetism (5 of 6 right, but not Co's site). The search can miss a lower path or minimum. A second one, with other random starts and twice the effort, moved 5 of 58 random cases' barriers by over 0.1 eV: one down by 0.4 eV (53%), and four up by 8 to 14%. Another learned potential led DFT to a barrier over 0.1 eV lower in 2 of 27 (by 4 to 5%), and to such a deeper minimum in 1 of 28 (by 7% of its binding). Cells about twice as large moved 10 barriers by 0.05 eV on average (1.5% of their mean, but 45% of the smallest), and their binding energies by up to 7%, though the cases that depend most on the k-mesh weren't among them. In 4 cases VASP, on the same structures, differed by up to 0.02 eV in the barrier (at most 8%) and up to 0.13 eV in the binding energy (29% of that one)."], "members": [{"member": "graphene", "r²SCAN+rVV10": 2.34, "HSE06+rVV10": 2.5, "rev-vdW-DF2": 2.29, "RPBE": 2.33}, {"member": "monolayer h-BN", "r²SCAN+rVV10": 1.42, "HSE06+rVV10": 1.54, "rev-vdW-DF2": 1.42, "RPBE": 1.43}], "agreement": {"margin": 0.1, "all methods": {"on_each_member's_sign": {"agree": 2, "disagree": 0}, "on_each_pair's_order": {"agree": 1, "disagree": 0}}, "HSE06+rVV10 against r²SCAN+rVV10": {"on_each_member's_sign": {"agree": 2, "disagree": 0}, "on_each_pair's_order": {"agree": 1, "disagree": 0}, "mean_difference": 0.14, "mean_absolute_difference_as_percent_of_the_mean_size": 7.4, "mean_absolute_difference_in_changes_between_members_as_percent_of_their_mean_size": 4.3}, "rev-vdW-DF2 against r²SCAN+rVV10": {"on_each_member's_sign": {"agree": 2, "disagree": 0}, "on_each_pair's_order": {"agree": 1, "disagree": 0}, "mean_difference": -0.025, "mean_absolute_difference_as_percent_of_the_mean_size": 1.3, "mean_absolute_difference_in_changes_between_members_as_percent_of_their_mean_size": 5.4}, "RPBE against r²SCAN+rVV10": {"on_each_member's_sign": {"agree": 2, "disagree": 0}, "on_each_pair's_order": {"agree": 1, "disagree": 0}, "mean_difference": 0.0, "mean_absolute_difference_as_percent_of_the_mean_size": 0.5, "mean_absolute_difference_in_changes_between_members_as_percent_of_their_mean_size": 2.2}}}, {"quantity": "the atom's binding energy in the deepest minimum that was found at the opening with the sheet's atoms in their places, from the free atom (positive where it binds), in eV", "methods_and_checks": ["Plane-wave PAW DFT in our DFT code, on a neutral, free-standing sheet. r²SCAN+rVV10 (in TaS₂ and NbS₂, rev-vdW-DF2) relaxed the minima and paths, which the learned potential PET-MAD-S 1.6 proposed, and the other functionals are single points at its structures. The barriers are unchecked, as we found no measured one for a metal's passage through a known opening. Against related measurements, mostly on supported sheets or bulk crystals, r²SCAN+rVV10 missed two of our marks. Taking a top under the free atom's energy plus 0.3 eV as passable, it gave 4 of 5 reported outcomes (3 of them inferred with DFT's help), but not the only one that was blocked, Au at bilayer silica. For K on graphene it gave a binding 46% (0.46 eV) stronger, and a height just over 7% lower, than those on graphite, against marks of 25% and 7%. It met our marks on 6 bond lengths in graphene's holes (1.2% off on average; 4 are EXAFS fits of N-doped carbon powders) and on adatoms' sites and magnetism (5 of 6 right, but not Co's site). The search can miss a lower path or minimum. A second one, with other random starts and twice the effort, moved 5 of 58 random cases' barriers by over 0.1 eV: one down by 0.4 eV (53%), and four up by 8 to 14%. Another learned potential led DFT to a barrier over 0.1 eV lower in 2 of 27 (by 4 to 5%), and to such a deeper minimum in 1 of 28 (by 7% of its binding). Cells about twice as large moved 10 barriers by 0.05 eV on average (1.5% of their mean, but 45% of the smallest), and their binding energies by up to 7%, though the cases that depend most on the k-mesh weren't among them. In 4 cases VASP, on the same structures, differed by up to 0.02 eV in the barrier (at most 8%) and up to 0.13 eV in the binding energy (29% of that one)."], "members": [{"member": "graphene", "r²SCAN+rVV10": 1.06, "HSE06+rVV10": 1.02, "rev-vdW-DF2": 1.05, "RPBE": 0.52}, {"member": "monolayer h-BN", "r²SCAN+rVV10": 0.53, "HSE06+rVV10": 0.48, "rev-vdW-DF2": 0.5, "RPBE": 0.05}], "agreement": {"margin": 0.1, "all methods": {"on_each_member's_sign": {"agree": 1, "disagree": 0, "too_close_to_tell": 1}, "on_each_pair's_order": {"agree": 1, "disagree": 0}}, "HSE06+rVV10 against r²SCAN+rVV10": {"on_each_member's_sign": {"agree": 2, "disagree": 0}, "on_each_pair's_order": {"agree": 1, "disagree": 0}, "mean_difference": -0.045, "mean_absolute_difference_as_percent_of_the_mean_size": 5.7, "mean_absolute_difference_in_changes_between_members_as_percent_of_their_mean_size": 1.9}, "rev-vdW-DF2 against r²SCAN+rVV10": {"on_each_member's_sign": {"agree": 2, "disagree": 0}, "on_each_pair's_order": {"agree": 1, "disagree": 0}, "mean_difference": -0.02, "mean_absolute_difference_as_percent_of_the_mean_size": 2.5, "mean_absolute_difference_in_changes_between_members_as_percent_of_their_mean_size": 3.8}, "RPBE against r²SCAN+rVV10": {"on_each_member's_sign": {"agree": 1, "disagree": 0, "too_close_to_tell": 1}, "on_each_pair's_order": {"agree": 1, "disagree": 0}, "mean_difference": -0.51, "mean_absolute_difference_as_percent_of_the_mean_size": 64.2, "mean_absolute_difference_in_changes_between_members_as_percent_of_their_mean_size": 11.3}}}]}